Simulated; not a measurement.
{"formula": "MoNiB2", "space_group": "P2_1/m", "property": "orbital make-up of the electronic states", "method": {"name": "r²SCAN, with Löwdin's projections of the states", "program": "our DFT code", "known_error": "In our tests on 61 crystals, our DFT code and VASP agreed within 0.05 eV on a centre and 1 point on a share nine times in ten, but another choice of orbitals often changes a share by 10 to 60% of itself, and typically moves a centre by 0.1 eV, or by 0.3 for an early metal's d and 0.7 for a metal's p."}, "notes": ["Our DFT code projects the states on free atoms' orbitals, made orthogonal by Löwdin's method, and our own script averages over energy, so counts and shares are approximate.", "A shell's centre is the mean energy of the middle 80% of its filled states, over all its element's atoms, and its marks are the means around their 10% and 90% points. Its count includes its share of the bonds, so a formally empty shell has one too.", "Energies are from the Fermi level, and states are counted down to −12 eV, or −17 for Mo 4d and B 2p. A shell may have gaps between its marks, so its centre is a mean and needn't be a level. Weight in a distant band can pull a mark far out, and the centre too.", "Densities of states are of both spins, and are converged to about 5%, except beside narrow peaks and in dips. Those at the Fermi level are averaged over about 0.1 eV, so beside a steep edge they take in its tail.", "The rest of the states lies in shells that aren't named, such as most elements' outer s, or in no orbital, as between the atoms. Most metals' empty p shells aren't projected on, so their neighbours' counts and shares take in part of that weight."], "values": {"filled_shells": {"Mo 4d": {"electrons_per_atom": 5.1, "centre_eV": -3.37, "lower_mark_eV": -7.5, "upper_mark_eV": -0.7}, "Ni 3d": {"electrons_per_atom": 8.7, "centre_eV": -2.95, "lower_mark_eV": -5.4, "upper_mark_eV": -1.1}, "B 2p": {"electrons_per_atom": 2.6, "centre_eV": -5.43, "lower_mark_eV": -9.6, "upper_mark_eV": -2.0}}, "states_at_the_fermi_level_per_eV_per_atom": 0.25, "mean_states_per_eV_per_atom_in_ranges_from_the_fermi_level": {"−1.5 to 0 eV": 0.55, "−0.3 to 0 eV": 0.27, "0 to 0.3 eV": 0.23, "0 to 1.5 eV": 0.39}, "shares_at_the_fermi_level_percent": {"Mo 4d": 60, "Ni 3d": 25, "B 2p": 12, "the rest": 3}, "states_at_the_fermi_level_per_eV_per_atom_of_its_element": {"Mo 4d": 0.6, "Ni 3d": 0.25, "B 2p": 0.057}}, "structure": {"cell": {"a": 3.688, "b": 3.034, "c": 6.608, "beta": 97.06}, "sites": [["Mo", "2e", 0.0402, 0.25, 0.1819], ["Ni", "2e", 0.4145, 0.25, 0.6354], ["B", "2e", 0.4889, 0.25, 0.9365], ["B", "2e", 0.8894, 0.25, 0.5264]], "relaxed_in": "r²SCAN", "starting_structure": "a calculated one from the Alexandria database"}, "ground_state": {"method": "r²SCAN", "program": "our DFT code", "energy_above_hull_meV_per_atom": 52, "magnetic_order": "none"}, "notes_on_the_results": {"notes": ["Within 1.5 eV of the Fermi level the density of states, per eV and atom and averaged over about 0.1 eV, is highest (0.88) at the lower end of that range. Within 1.5 eV of the Fermi level it is lowest (0.23) at +0.25 eV.", "The remaining notes are on the crystal's structure and ground state.", "Another structure of this formula, one from Alexandria in space group Pnma, lies 31 meV per atom below the crystal."]}, "run_times": {"this_property": ["Our DFT code, r²SCAN single point with density of states (8 atoms, 720 k-points, 3,960-point k-mesh for the density of states): 29 s on 16 vCPUs (Intel Xeon)."]}}